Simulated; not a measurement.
{"formula": "Na2U2O5F2", "space_group": "I4/mmm", "property": "band gap", "method": {"name": "HSE06, without phonons or spin–orbit coupling", "program": "dft", "known_error": "We have no test on such magnets, and in our tests on four magnetic dioxides of actinides HSE06 missed the measured gap by 0.3 eV on average."}, "notes": ["Whether the gap is direct is judged in the zone of the magnetic cell, which is twice as large as the crystal's primitive cell and folds its bands.", "Spin–orbit coupling, which is left out, splits a partly filled f shell, and may change this gap markedly.", "The remaining notes are on the crystal's structure and ground state.", "The ground state's moments on uranium are the spins alone, without the orbital moments that spin–orbit coupling brings. The real moments on uranium, and their order, may be quite different, or they may vanish.", "r²SCAN+U can choose the wrong magnetic order, or give one to a crystal that really has none."], "structure": {"cell": {"a": 4.231, "c": 20.581}, "sites": [["Na", "4e", 0, 0, 0.3163], ["U", "4e", 0, 0, 0.1017], ["O", "2a", 0, 0, 0], ["O", "8g", 0, 0.5, 0.1159], ["F", "4e", 0, 0, 0.2104]], "relaxed_in": "r²SCAN+U (U = 1 eV on uranium)", "starting_structure": "a calculated one from the Alexandria database"}, "values": {"band_gap_eV": 3.85, "gap_type": "indirect, but nearly direct", "least_direct_gap_eV": 3.88, "band_gap_with_spin_orbit_eV": null, "sizes_of_the_largest_moments_within_atomic_spheres_μB": {"U": 0.88}}, "ground_state": {"method": "r²SCAN+U", "program": "dft", "energy_above_hull_meV_per_atom": 64, "band_gap_eV": 2.5, "band_gap_with_spin_orbit_eV": 2.08, "magnetic_order": "antiferromagnetic"}, "notes_on_the_results": {"notes": ["HSE06 with spin–orbit coupling isn't set up here for magnets. The change that the coupling makes in r²SCAN+U would leave a gap of 3.42 eV, but what it does to this partly filled shell there needn't hold in HSE06."]}, "run_times": {"this_property": ["HSE06 single point with band energies, 2 runs (22 atoms, 20 k-points, bands at 7 k-points, spin-polarised): 5.3 to 6.7 min each on 16 vCPUs (Intel Xeon).", "PBEsol+U single point, 2 runs (22 atoms, 15 k-points, spin-polarised): 38 to 45 s each on 4 vCPUs (Intel Xeon).", "PBEsol+U search for the lowest filling of the orbitals (22 atoms, 15 k-points, spin-polarised, light settings): 2.0 min on 4 vCPUs (Intel Xeon).", "Together these used 3.4 vCPU-hours."]}}